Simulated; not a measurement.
{"formula": "Cu2CdSnTe4", "space_group": "I-42m", "property": "core-level binding energy in X-ray photoemission", "of": {"line": "Te 3d5/2"}, "method": {"name": "HSE06 without the valence electrons' spin–orbit coupling, with a core electron taken out of one atom in a supercell of 64 atoms, and the valence electrons relaxed (ΔSCF)", "program": "dft", "known_error": "In our tests without moments, this calculation in HSE06 put 15 measured lines of elements past Ti too low by 0.4 to 2.8 eV, so only differences between one element's crystals should be set against measurements."}, "notes": ["The hole leaves the supercell charged. The DFT code adds 0.12 eV for its periodic images, with the electrons' permittivity of 13.9 to 15.6 that it gives in r²SCAN.", "Counted from the valence band's top, an energy tells as much of that top as of the atom's charge, and a spectrum that is counted from the Fermi level would lie higher.", "If the valence band's top is mainly of the p states of Te, spin–orbit coupling would raise it, and the energy with it, by tenths of an eV.", "The energies are the calculation's own, with no measured line to set their scale. In the supercell, the DFT code's search for a lower state of the electrons was off. Satellites, vibrations and surfaces are left out.", "The remaining notes are on the crystal's structure and ground state.", "r²SCAN+rVV10 puts Cu's and Ag's filled d levels too high, so such a compound's gap is typically 0.6 to 1.1 eV too narrow, and can close.", "With spin–orbit coupling a gap in r²SCAN+rVV10 is usually too narrow, so it needn't be nearer the real one than the gap without."], "structure": {"cell": {"a": 6.218, "c": 12.299}, "sites": [["Cu", "4d", 0, 0.5, 0.25], ["Cd", "2a", 0, 0, 0], ["Sn", "2b", 0, 0, 0.5], ["Te", "8i", 0.2479, 0.2479, 0.358]], "relaxed_in": "r²SCAN+rVV10", "starting_structure": "a calculated one from the Materials Project"}, "values": {"binding_energy_from_the_valence_band_top_eV": 569.55, "counted_from": "the valence band's top"}, "ground_state": {"method": "r²SCAN+rVV10", "program": "dft", "energy_above_hull_meV_per_atom": 12, "magnetic_order": "none"}, "notes_on_the_results": {"notes": ["The same calculation in plain r²SCAN gives 572.59 eV. Part of that difference is the core's own, and alike in all of the element's crystals."]}, "run_times": {"this_property": ["HSE06 single point (8 atoms, 72 k-points): 36 s on 16 vCPUs (AMD EPYC).", "r²SCAN DFPT permittivity and Born charges with their ground state (8 atoms, 147 k-points, 9×9×9 k-mesh for the density and further k-points of its own for the field's response): 71 s on 16 vCPUs (AMD EPYC).", "pydefect, image-charge correction: 2 s on 4 vCPUs (AMD EPYC).", "HSE06 ΔSCF core-level binding energy from a ground state and a spin-polarised core-hole run (64 atoms, 9 k-points): 3.5 h on 32 vCPUs (Intel Xeon).", "r²SCAN+rVV10 single point (8 atoms, 72 k-points): 12 s on 4 vCPUs (AMD EPYC).", "r²SCAN single point (8 atoms, 72 k-points): 8 s on 4 vCPUs (AMD EPYC).", "r²SCAN ΔSCF core-level binding energy from a ground state and a spin-polarised core-hole run (64 atoms, 9 k-points): 8.3 min on 16 vCPUs (AMD EPYC).", "Together these used 115 vCPU-hours."]}}